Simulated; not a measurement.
{"material": "amorphous Si₅₇Sr₂₄Al₁₉ oxide", "nominal_atomic_percent": {"Al": 7.13, "O": 62.48, "Si": 21.39, "Sr": 9.01}, "how_its_cells_were_made": "The learned potential PET-MAD-S 1.6 cooled 6 melts of about 100 atoms (starting temperature 3900 to 4300 K) at 86 to 95 K/ps, with its pressure corrected to DFT's, to 45% of their starting temperature, and then to 300 K in a few ps. VASP, in r²SCAN+rVV10 without spin, then relaxed each glass's atoms and volume at 0 K. Springs kept the hot anions from pairing. So fast a quench leaves more disorder than a real glass has, and the composition may really crystallise or unmix.", "cells": 6, "density": {"method": "The volume that VASP's r²SCAN+rVV10 gave after the learned potential's quench.", "known_error": "It was 4% from the measured density (root mean square) in 45 oxide glasses and dense films.", "g_per_cm3": 2.97}, "thermal_conductivity": {"method": "Calculated by the harmonic theory of Allen and Feldman, in r²SCAN+rVV10 without spin, by our plane-wave PAW DFT code. That relaxed each cell's atoms again at its volume, to 0.003 eV/Å, and found its force constants by perturbation theory, at 500 eV and Γ. They were interpolated to 4×4×4 wavevectors, with the long-ranged forces of the Born charges. A mode's diffusivity sums its couplings to the others by the heat flux, and we gave that sum's delta function a Gaussian's standard deviation of 1.3 to 1.4 meV, which is four spacings of the lower half of the modes. The modes have Bose–Einstein statistics, and the structure is frozen at every temperature. Anharmonicity, the long free paths of sound waves, any electrons' heat and a film's interfaces are left out.", "known_error": "It usually reads low, and it failed its check on films. For about 55 bulk oxide glasses at room temperature, it gave a median 0.8 of the measured value, and 0.65 to 1.1 for eight in ten. About a quarter of those were measured as diffusivities, which we multiplied by our own heat capacities. For 19 oxide and nitride films the median was 0.8 too, but that range was 0.5 to 1.6, and it predicted the changes between one laboratory's films no better than assuming none. In–Zn and In–Ga–Zn oxides read 0.45 to 0.75, and no oxide of Hf or Zr could be checked. Other temperatures are nearly unchecked, and the cold values can be much lower still, as Si₃N₄'s was at 100 K.", "numerical_tests": "In tests on three to fourteen oxide cells each, other k-points, a higher cutoff or HSE06 moved the value at 300 K by under 2%. Twice the atoms moved Al₂O₃'s by 2%, and SiO₂'s by −1 ± 8%. VASP's force constants, with our own sum, agreed within 3% in two cells.", "cautions": ["Some of these results are doubtful; see the notes after them."], "at_300_k_w_per_m_k": 0.747, "its_standard_error_over_the_cells": 0.01, "by_cell_at_300_k_w_per_m_k": {"1": 0.722, "2": 0.795, "3": 0.708, "4": 0.738, "5": 0.744, "6": 0.775}, "thermal_diffusivity_at_300_k_mm2_per_s": 0.403, "by_temperature_w_per_m_k": {"100 K": 0.398, "150 K": 0.534, "200 K": 0.628, "250 K": 0.696, "300 K": 0.747, "400 K": 0.816, "500 K": 0.859, "600 K": 0.887}, "notes_on_the_results": {"cautions": ["In cell 1, some interpolated modes away from Γ are imaginary, and are left out."]}}, "minimum_thermal_conductivity": {"method": "Cahill and Pohl's formula, for comparison, with the speeds of sound from Voigt's averages of VASP's r²SCAN+rVV10 elastic constants. For those a learned potential proposed how the ions follow a strain.", "known_error": "For about 75 oxides and nitrides, the value at 300 K was a median 1.0 times the measured one, and 0.7 to 1.6 for eight in ten. Such cells' Young's moduli average about a fifth under the measured ones, so the speeds are probably a tenth low.", "longitudinal_and_transverse_speeds_km_per_s": [5.26, 2.97], "at_300_k_w_per_m_k": 0.94, "at_high_temperature_w_per_m_k": 1.1}, "thermodynamics": {"method": "Our harmonic sums over the same r²SCAN+rVV10 modes of our DFT code, at constant volume.", "known_error": "They weren't checked against measurements. They leave out anharmonicity, expansion, the glass transition and the configurational entropy.", "heat_capacity_j_per_g_k": {"100 K": 0.254, "150 K": 0.376, "200 K": 0.476, "250 K": 0.557, "300 K": 0.624, "400 K": 0.723, "500 K": 0.788, "600 K": 0.832}, "vibrational_entropy_at_300_k_j_per_k_and_mole_of_atoms": 16.9, "zero_point_energy_mev_per_atom": 91.6}, "vibrations": {"method": "Our sums over the same harmonic r²SCAN+rVV10 modes and Allen–Feldman diffusivities of our DFT code, with the cells pooled. A participation ratio is 1 where all atoms share a mode's energy equally.", "known_error": "They weren't checked against measurements. In four cells of various glasses, VASP's wavenumbers agreed within about 5 cm⁻¹ (root mean square). So small a cell describes the lowest band poorly, and overstates a localised mode's participation ratio.", "columns": ["per cent of the modes", "their mean diffusivity in mm²/s", "per cent of the conductivity at 300 K", "their mean participation ratio at Γ", "per cent of the infrared intensity at Γ, by the Born charges of every cell"], "by_wavenumber_per_cm": {"0 to 100": [8.8, 0.661, 22.0, 0.22, 0.8], "100 to 200": [15.2, 0.519, 29.0, 0.37, 2.8], "200 to 300": [12.4, 0.414, 17.6, 0.45, 2.6], "300 to 400": [12.1, 0.364, 13.5, 0.43, 4.9], "400 to 500": [11.6, 0.281, 8.6, 0.43, 10.7], "500 to 600": [6.0, 0.193, 2.6, 0.33, 3.9], "600 to 700": [5.7, 0.25, 2.6, 0.31, 5.1], "700 to 800": [6.3, 0.182, 1.7, 0.24, 6.9], "800 to 900": [3.2, 0.068, 0.3, 0.11, 6.5], "900 to 1000": [7.0, 0.133, 0.8, 0.15, 25.8], "1000 to 1100": [7.6, 0.201, 1.0, 0.18, 19.6], "1100 to 1200": [3.9, 0.222, 0.4, 0.11, 9.4], "1200 to 1300": [0.4, 0.099, 0.0, 0.04, 0.9]}}, "dielectric_response": {"method": "Perturbation theory in r²SCAN+rVV10 by our DFT code, on a shifted 2×2×2 mesh, with the ions' part from the harmonic modes at Γ. One soft mode can dominate that part in a cell, so these are medians over every cell.", "known_error": "These weren't themselves checked against measurements. In 356 oxide cells both constants were a median 2% above those of a method in VASP, whose static constant erred by about 25% against measured oxides. That one was 1.6 to 1.8 times too high for five of nine films with much La or Zr, and only 0.4 to 0.6 of the four highest measured constants, those of Nb₂O₅, SrTa₂O₆, LaLuO₃ and a bismuth borate.", "electronic_dielectric_constant": 2.45, "static_dielectric_constant": 6.82, "mean_born_charges_e": {"Al": 2.64, "O": -1.71, "Si": 3.09, "Sr": 2.42}}, "run_times": ["r²SCAN+rVV10 relaxation, perturbation theory with a field and Allen–Feldman sums in our DFT code, 6 runs (96 to 104 atoms): 297 to 599 s each on 16 vCPUs (AMD EPYC)."]}